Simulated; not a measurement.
{"formula": "BaEuZn2O2Se2", "space_group": "P3m1", "property": "Bader charges", "method": {"name": "r²SCAN, with Bader's analysis of the density", "program": "our DFT code", "known_error": "In our tests on over 100 crystals, our DFT code's and VASP's mean charges of an element differed by 0.01 e in the median, and by about 0.3 e at most, in perchlorates, where our DFT code's match a calculation with all the electrons."}, "notes": ["A Bader charge is not an oxidation state: in a salt it's usually smaller, and in an alloy it also counts how the atoms share the space.", "Our own script averages the atoms' charges, and gives any maximum of the density on a bond between two like atoms of a non-metal or metalloid to those atoms.", "Electrons between the atoms, as in an electride, count as an atom's unless the density has a maximum there.", "The remaining notes are on the crystal's structure and ground state.", "r²SCAN can make the volume of a compound of divalent Eu 5% too small.", "r²SCAN can choose the wrong magnetic order in a metal."], "caution": "The crystal's structure or ground state is in some doubt; see the notes after the results.", "structure": {"cell": {"a": 4.08, "c": 11.952}, "sites": [["Ba", "1a", 0, 0, 0], ["Eu", "1b", "1/3", "2/3", 0.5009], ["Zn", "1c", "2/3", "1/3", 0.2915], ["Zn", "1c", "2/3", "1/3", 0.7696], ["O", "1c", "2/3", "1/3", 0.4504], ["O", "1c", "2/3", "1/3", 0.9282], ["Se", "1a", 0, 0, 0.6948], ["Se", "1b", "1/3", "2/3", 0.2184]], "relaxed_in": "r²SCAN", "starting_structure": "a calculated one from the Open Quantum Materials Database"}, "values": {"mean_charges_e": {"Ba": 1.5, "Eu": 1.57, "Zn": 0.92, "O": -1.38, "Se": -1.07}, "mean_basin_volumes_Å3": {"Ba": 26.0, "Eu": 20.2, "Zn": 14.1, "O": 16.8, "Se": 32.2}}, "ground_state": {"method": "r²SCAN", "program": "our DFT code", "energy_above_hull_meV_per_atom": 39, "magnetic_order": "ferromagnetic", "kind_of_order_is_decided_in_this_method": false}, "notes_on_the_results": {"notes": ["The remaining notes are on the crystal's structure and ground state.", "The magnetic order is undecided, since the lowest states are too close to rank with confidence.", "r²SCAN puts europium's filled 4f states too high, which often closes a gap, and then makes its magnetic order unreliable. In that functional the crystal's electrons nearly fill whole bands, so the real one may well be a semiconductor."]}, "run_times": {"this_property": ["Our DFT code, r²SCAN single point with Bader charges (8 atoms, 576 k-points, spin-polarised): 95 s on 16 vCPUs (Intel Xeon)."]}}